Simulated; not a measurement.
{"formula": "TiMnCo2Ir2Ga2", "space_group": "P-4m2", "property": "magnetocrystalline anisotropy and orbital moments", "method": {"name": "r²SCAN with spin–orbit coupling, in the projected form, by second variation, summed by tetrahedra, without the spins' canting", "program": "dft", "known_error": "On 20 ferromagnetic metals in our tests, given their measured structures and orders, it had the measured easy direction for 16 and the anisotropy constant within a factor of two for 10, but another order can reverse its sign. r²SCAN has no unique form for spins that can tilt. On 60 random magnets with small cells, in the DFT code but with smearing, older PAW data and coarser k-meshes, the spin–orbit part in its multicollinear form, which we trust less, differed from the projected form's by a median of 21%, and had the other sign for 6."}, "notes": ["The anisotropy is for 0 K, and includes the dipolar energy. We haven't tested the orbital moments against measurements.", "An element's sites are numbered as they come in the structure.", "The remaining notes are on the crystal's structure and ground state.", "r²SCAN can give a metal moments that are too large, or that the real one lacks, and can choose the wrong order."], "caution": "Some of these results are doubtful; see the notes after them.", "structure": {"cell": {"a": 4.169, "c": 6.062}, "sites": [["Ti", "1a", 0, 0, 0], ["Mn", "1c", 0.5, 0.5, 0.5], ["Co", "2g", 0, 0.5, 0.2542], ["Ir", "2g", 0, 0.5, 0.7493], ["Ga", "1b", 0.5, 0.5, 0], ["Ga", "1d", 0, 0, 0.5]], "relaxed_in": "r²SCAN", "starting_structure": "a calculated one from the Open Quantum Materials Database"}, "values": {"anisotropy_constant_MJ_per_m3": 0.12, "anisotropy_energy_meV_per_magnetic_atom": 0.026, "easy_axis": "c", "direction_is_clear_of_the_k_point_error": false, "spin_magnetisation_T": 0.57, "orbital_moments_μB": {"spins along c": {"Ti": 0.0, "Mn": 0.047, "Co": 0.014, "Ir": -0.021, "Ga1": 0.003, "Ga2": 0.0}, "spins along a": {"Ti": -0.01, "Mn": 0.05, "Co": 0.018, "Ir": -0.012, "Ga1": 0.002, "Ga2": -0.003}}}, "ground_state": {"method": "r²SCAN", "program": "dft", "energy_above_hull_meV_per_atom": 0, "magnetic_order": "ferromagnetic"}, "notes_on_the_results": {"notes": ["Spin–orbit coupling is added to the collinear state by second variation. In r²SCAN the spin moments within atomic spheres are Ti −0.32, Mn 3.37, Co 1.29, Ir 0.06, Ga2 −0.07 μB. The magnetic atoms are taken to be those of Mn and Co.", "The easy axis comes out as c. Spins at right angles to it, along a, cost 0.0262 meV per magnetic atom more, so K = 0.119 MJ/m³, to within about 0.077 from the k-points and how they are summed. K is too near its error, so which direction is easier isn't settled.", "In meV per magnetic atom, the energy along a less that along c is made of +0.0317 from spin–orbit coupling in second variation with smearing, +0.0010 from removing the smearing and −0.0065 from the dipolar fields between the atoms (without a sample's shape). Half the change in each element's spin–orbit energy is Ti −0.0027, Mn −0.0199, Co +0.0536, Ir −0.1035, Ga +0.0039. That splits what two elements cause together equally between them, and would add up to the first part if second order were exact. Here the shares add up to −0.0687, which is far from it, so they are at best a rough guide to which element causes the anisotropy.", "Orbital moments are means over a site's atoms, projected on orthogonalised (Löwdin) atomic orbitals, in second variation, and positive where parallel to the atom's spin.", "The anisotropy field 2|K|/M would be 0.52 T and the hardness 0.68, but no field, magnetic hardness or energy product is given as a value, since K's sign isn't settled.", "The elements' parts add up to far more than the first part, as second order isn't enough, so second variation may be far off a self-consistent result.", "The dipolar part is summed over the spin density of the run without spin–orbit coupling. It leaves out each atom's field on itself, taking an atom to be all the points that lie nearest to it. With touching spheres as the atoms, it would be −0.0064 meV per magnetic atom, in place of −0.0065.", "In its projected form, r²SCAN sees the spin density only along the direction that is being tested, so a tilt of the spins away from that direction has no exchange field. Symmetry lets the spins cant when they lie along some of these directions. The projected form leaves out the energy of that canting, which can exceed the whole anisotropy, and reverse its sign.", "By the DFT code's own check, second variation's spin–orbit part may be off even in sign, through terms of higher order in the coupling or too coarse a k-mesh.", "The finest k-mesh has 11,664 points. The directions' energies are summed on it by tetrahedra, which have no smearing but converge more slowly with the k-mesh. The density, the spin and orbital moments and the elements' shares have a Gaussian smearing of 0.1 eV. The PAW data and the cutoff, of 627 eV, are the defaults of the DFT code."]}, "run_times": {"this_property": ["r²SCAN single point (8 atoms, 432 k-points, spin-polarised): 83 s on 4 vCPUs (Intel Xeon).", "NumPy and SciPy, dipolar sum over the spin density: 8 s on 4 vCPUs (Intel Xeon).", "r²SCAN single point with force-theorem magnetic anisotropy, continued from the converged state, 2 runs (8 atoms, 432 k-points, spin-polarised): 10 min (3,456-point k-mesh for the non-self-consistent bands) and 22 min (11,664-point k-mesh for the non-self-consistent bands) on 4 vCPUs (Intel Xeon).", "Together these used 2.3 vCPU-hours."]}}